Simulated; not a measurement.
{"formula": "Cs2EuF6", "space_group": "P-3m1", "property": "electric field gradients and quadrupole couplings", "method": {"name": "r²SCAN", "program": "dft", "known_error": "In our tests on 74 crystals, none a known magnet or with a U, 83 quadrupole couplings lay typically 10% from the measured ones, but small ones can be far off, and in four salts with nearly degenerate d orbitals Fe's Mössbauer splittings were mostly 1.6 to 3 times too large."}, "notes": ["The gradients are for atoms at rest. Vzz is the tensor's principal value of largest size. A coupling is the size of eQVzz/h, for the isotope's tabulated quadrupole moment Q (Stone, IAEA, INDC(NDS)-0833, 2021).", "Spin–orbit coupling is left out, which can move the gradients at and beside Eu. In our tests it moved some heavy elements' by next to nothing, and Bi's in Bi₂Se₃ by over half.", "The remaining notes are on the crystal's structure and ground state.", "r²SCAN puts Eu's filled 4f levels too high, which narrows the gap of a compound of divalent Eu or closes it, and its volume can be 5% too small. It also binds trivalent Eu too weakly, by about 0.6 eV for each Eu atom beyond its usual error, in our test against measurement.", "Beside the open 4f shell of trivalent Ce, Eu or Yb, the gap in r²SCAN usually opens at the 4f levels, and was 4 to 8 times too narrow in our tests on five oxides.", "r²SCAN can choose the wrong magnetic order, or give one to a crystal that really has none."], "caution": "Some of these results are doubtful; see the notes after them.", "structure": {"cell": {"a": 6.56, "c": 4.902}, "sites": [["Cs", "2d", "1/3", "2/3", 0.2938], ["Eu", "1a", 0, 0, 0], ["F", "6i", 0.1602, 0.8398, 0.7727]], "relaxed_in": "r²SCAN", "starting_structure": "a calculated one from the Alexandria database"}, "values": {"sites": {"Cs": {"Vzz_1e21_V_per_m2": -3.47, "asymmetry": 0.02, "Vzz_axis": "at 43° to its shortest bond (to F)", "isotope": "133Cs", "quadrupole_coupling_size_MHz": 0.288, "highest_NQR_line_MHz": 0.062}, "Eu": {"Vzz_1e21_V_per_m2": null}, "F": {"Vzz_1e21_V_per_m2": 8.83, "asymmetry": 0.02}}}, "ground_state": {"method": "r²SCAN", "program": "dft", "energy_above_hull_meV_per_atom": 0, "magnetic_order": "ferromagnetic", "kind_of_order_is_decided_in_this_method": false}, "notes_on_the_results": {"notes": ["In 10²¹ V/m², Vzz comes out as +17.9 (asymmetry 0.94) at Eu. That isn't given as a value, since the f shell isn't half full, and this calculation can't be relied on for which of its orbitals are filled.", "The gradients are those of the magnetic state, whose order, uneven filling of the orbitals or slight distortion can give a site a gradient or an asymmetry that the structure's symmetry forbids. Where it makes a site's atoms differ, the largest is given. Vzz runs from +5.63 to +8.83 at F. An NQR line leaves out the hyperfine field of that order, which would split it.", "Where the asymmetry is near 1, Vzz's sign and axis say little.", "The remaining notes are on the crystal's structure and ground state.", "Learned potentials relaxed some other structures of this formula and put them higher, and DFT didn't calculate them, so one may still be lower.", "Its Eu has a moment of about 6 μB, which marks it as trivalent, or nearly so. The real trivalent ion has no moment in its ground state, since its orbital moment, which is left out here, cancels its spin. r²SCAN also puts its one empty majority-spin 4f level at or just above the Fermi level, which closes any real gap or makes it far too narrow.", "The magnetic order is undecided, since the lowest states are too close to rank with confidence.", "A distortion to a lower symmetry strains the crystal by up to 1.1% and shifts atoms by up to 0.06 Å, which is averaged out in the structure that is given."]}, "run_times": {"this_property": ["r²SCAN single point with electric field gradients (18 atoms, 144 k-points, spin-polarised): 60 s on 16 vCPUs (Intel Xeon)."]}}